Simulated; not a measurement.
{"formula": "CaLaPuN3", "space_group": "P2_1/m", "property": "magnetic ground state among collinear orders", "method": {"name": "r²SCAN", "program": "dft", "known_error": "On compounds of Ce, Yb and the actinides in our tests, it told rightly whether a magnet has a net moment or is an antiferromagnet in 29 of 41, and gave moments to 30 of 43 that have no magnetic order."}, "notes": ["The moments are spins alone, and a site's is that within a sphere whose radius is about 0.4 of its atom's shortest bond.", "A label such as N1 counts that element's sites, in the structure's order.", "The values with spin–orbit coupling rest on a further run, with no atom moved and the spins started along c. All the others leave it out. A small change in an actinide's spin doesn't show that the coupling matters little.", "A partly filled 5f shell has several states in r²SCAN, and a calculation can end in one that is up to 0.1 eV per atom above the lowest, with another gap and another ranking of the magnetic orders.", "The moments on plutonium are the spins alone, without the orbital moment, which opposes the spin and is usually as large or larger. The real moments on plutonium, and their order, may be quite different, or they may vanish.", "r²SCAN puts the filled 5f levels of plutonium too high and the empty ones too low, so the real gap may be much wider than r²SCAN's.", "The ground state's two gaps alone don't show whether spin–orbit coupling has inverted the bands.", "With spin–orbit coupling a gap in r²SCAN is usually too narrow, unless the bands are inverted, so it needn't be nearer the real one than the gap without."], "caution": "Some of these results are doubtful; see the notes after them.", "structure": {"cell": {"a": 6.182, "b": 3.601, "c": 8.811, "beta": 90.06}, "sites": [["Ca", "2e", 0.0846, 0.25, 0.3366], ["La", "2e", 0.408, 0.25, 0.6632], ["Pu", "2e", 0.7527, 0.25, 0.9967], ["N", "2e", 0.0814, 0.25, 0.8652], ["N", "2e", 0.4157, 0.25, 0.1341], ["N", "2e", 0.7398, 0.25, 0.4987]], "relaxed_in": "r²SCAN", "starting_structure": "a calculated one from the Alexandria database"}, "values": {"magnetic_order": "ferromagnetic", "kind_of_order_is_decided_in_this_method": false, "net_moment_μB_per_formula_unit": 4.0, "magnetisation_T": 0.48, "site_moments_μB": {"Pu": 3.74, "N1": -0.19, "N2": -0.2}, "with_spin_orbit": {"sizes_of_spin_moments_μB": {"Pu": 3.52, "N": {"from": 0.0, "to": 0.16}}, "net_spin_moment_μB_per_formula_unit": 3.85}, "without_it_on_the_same_k_points": {"sizes_of_spin_moments_μB": {"Pu": 3.74, "N": {"from": 0.01, "to": 0.2}}, "net_spin_moment_μB_per_formula_unit": 4.0}, "list_of_orders": [{"order": "parallel spins", "energy_meV_per_magnetic_atom": 0}, {"order": "spins opposed in none of the Pu–Pu pairs at 3.55 Å, none at 3.60 Å and all at 8.81 Å", "energy_meV_per_magnetic_atom": 0.6}, {"order": "spins opposed in all of the Pu–Pu pairs at 3.55 Å, none at 3.60 Å and all at 8.81 Å", "energy_meV_per_magnetic_atom": 68}, {"order": "spins opposed in all of the Pu–Pu pairs at 3.55 Å, none at 3.60 Å and none at 8.81 Å", "energy_meV_per_magnetic_atom": 68}]}, "ground_state": {"method": "r²SCAN", "program": "dft", "energy_above_hull_meV_per_atom": 26}, "notes_on_the_results": {"notes": ["By their coarse meshes of k-points, the list's energies can be several meV off.", "The magnetic order is undecided, since the lowest states are too close to rank with confidence. One of them has opposed spins and no net moment, and the values are for another.", "This is the lowest state found from 12 collinear starts. The list's distances and energies, per Pu, are from rougher runs with fewer k-points, on the structure relaxed from parallel spins. With the full k-points, and relaxed only where that promised a gain, the best other state lies 0.6 meV per Pu higher. The gap depends on the order: in r²SCAN and on the same k-points, another state, with opposed spins and no net moment, has a gap that is 0.20 eV wider. The list leaves out further states, from +101 up.", "A run with spin–orbit coupling can settle in several states, so it was started both afresh and from the saved density of a run without the coupling. The start from the density gives the values with the coupling, since it ended 141 meV per Pu atom below the fresh start, which had no gap, or one under 0.05 eV. These starts can't rule out a still lower state. Each run that read the density was on the DFT code, and its time includes a repeat of the run that saved it."]}}